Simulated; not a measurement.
{"series": "Defects on Si's site in Si, at a charge of +1, as scatterers of heat", "what_changes": "the guest", "about": "These values are gathered from the members' own records, and the series may have further members that aren't given here. A pair of members is compared in the methods that have both. The methods disagree on it if two put it in opposite orders, each by more than any stated margin, and it's otherwise too close to tell if one is within that margin. Signs are counted likewise. A percentage is null where the mean size is within the margin. Agreement between methods doesn't show that they're right.", "quantities": [{"quantity": "the thermal resistivity that 1e20 defects per cm³ add at 300 K, in m K/kW", "methods_and_checks": ["Each value is from VASP's force constants in that method, our T-matrix for one defect, and phono3py's Boltzmann equation, with our own sum over the three lowest branches. HSE06 and PBEsol take part of their force constants from r²SCAN, so the three aren't independent. Scattering by free carriers is left out, and for dopants that give them the measured added resistivity is typically four times r²SCAN's. For other impurities r²SCAN's is typically off by a factor of 1.6, either way. Both missed our pass mark of 1.5. Defects nearly always lower the conductivity, so the tally of signs says little here."], "members": [{"member": "H", "note": "It's rough in r²SCAN and PBEsol, for a reason that its own record gives. In r²SCAN the guest has moved 1.1 Å off the site of the Si that it replaces, so it isn't a plain substitution, and is more like an interstitial beside a vacancy.", "r²SCAN": 16.6, "PBEsol": 29.0}, {"member": "N", "r²SCAN": 2.26, "HSE06": 2.2, "PBEsol": 2.5}, {"member": "F", "note": "It's rough in r²SCAN and PBEsol, for a reason that its own record gives. In r²SCAN the guest has moved 0.9 Å off the site of the Si that it replaces, so it isn't a plain substitution.", "r²SCAN": 18.3, "PBEsol": 22.1}, {"member": "S", "note": "It's rough in HSE06 and PBEsol, for a reason that its own record gives.", "r²SCAN": 9.77, "HSE06": 8.96, "PBEsol": 7.3}, {"member": "Cl", "note": "It's rough in r²SCAN, for a reason that its own record gives.", "r²SCAN": 12.1}, {"member": "Ca", "note": "It's rough in r²SCAN, for a reason that its own record gives. In r²SCAN the guest has moved 0.9 Å off the site of the Si that it replaces, so it isn't a plain substitution.", "r²SCAN": 16.2}, {"member": "Mn", "r²SCAN": 7.68, "HSE06": 8.05, "PBEsol": 8.19}, {"member": "Co", "r²SCAN": 5.27, "HSE06": 5.05, "PBEsol": 6.04}, {"member": "As", "r²SCAN": 4.15, "HSE06": 3.92, "PBEsol": 4.41}, {"member": "Se", "note": "It's rough in HSE06, for a reason that its own record gives.", "r²SCAN": 8.59, "HSE06": 8.06, "PBEsol": 8.45}, {"member": "Br", "note": "It's rough in every method, for a reason that its own record gives.", "r²SCAN": 10.6, "HSE06": 10.4, "PBEsol": 11.8}, {"member": "Sr", "note": "It's rough in r²SCAN and HSE06, for a reason that its own record gives. In r²SCAN the guest has moved 1.0 Å off the site of the Si that it replaces, so it isn't a plain substitution.", "r²SCAN": 17.5, "HSE06": 17.1}, {"member": "Y", "note": "It's rough in r²SCAN and HSE06, for a reason that its own record gives. In r²SCAN the guest has moved 0.9 Å off the site of the Si that it replaces, so it isn't a plain substitution.", "r²SCAN": 13.6, "HSE06": 13.1}, {"member": "Nb", "note": "In r²SCAN the guest has moved 0.9 Å off the site of the Si that it replaces, so it isn't a plain substitution.", "r²SCAN": 10.3, "HSE06": 9.92, "PBEsol": 11.3}, {"member": "Rh", "r²SCAN": 7.64, "HSE06": 7.37, "PBEsol": 8.47}, {"member": "Ag", "note": "It's rough in r²SCAN, for a reason that its own record gives.", "r²SCAN": 20.5}, {"member": "Sb", "r²SCAN": 7.88, "HSE06": 7.62, "PBEsol": 8.73}, {"member": "Te", "r²SCAN": 11.1, "HSE06": 10.6, "PBEsol": 12.0}, {"member": "I", "note": "It's rough in every method, for a reason that its own record gives.", "r²SCAN": 13.1, "HSE06": 12.9, "PBEsol": 15.3}, {"member": "Ba", "note": "It's rough in r²SCAN and HSE06, for a reason that its own record gives. In r²SCAN the guest has moved 0.9 Å off the site of the Si that it replaces, so it isn't a plain substitution.", "r²SCAN": 23.4, "HSE06": 22.4}, {"member": "Gd", "note": "In r²SCAN the guest has moved 0.9 Å off the site of the Si that it replaces, so it isn't a plain substitution.", "r²SCAN": 18.0, "HSE06": 17.5}, {"member": "Er", "note": "It's rough in r²SCAN and HSE06, for a reason that its own record gives. In r²SCAN the guest has moved 0.8 Å off the site of the Si that it replaces, so it isn't a plain substitution.", "r²SCAN": 17.8, "HSE06": 17.5}, {"member": "Ta", "note": "In r²SCAN the guest has moved 0.8 Å off the site of the Si that it replaces, so it isn't a plain substitution.", "r²SCAN": 17.2, "HSE06": 16.7, "PBEsol": 19.3}, {"member": "Ir", "r²SCAN": 12.1, "HSE06": 11.8, "PBEsol": 13.8}, {"member": "Pt", "note": "It's rough in every method, for a reason that its own record gives.", "r²SCAN": 18.8, "HSE06": 20.4, "PBEsol": 21.0}, {"member": "Au", "note": "It's rough in r²SCAN, for a reason that its own record gives.", "r²SCAN": 29.4}, {"member": "Bi", "r²SCAN": 11.8, "HSE06": 11.5, "PBEsol": 13.1}], "agreement": {"all methods": {"on_each_member's_sign": {"agree": 23, "disagree": 0}, "on_each_pair's_order": {"agree": 230, "disagree": 12, "too_close_to_tell": 1}}, "HSE06 against r²SCAN": {"on_each_member's_sign": {"agree": 21, "disagree": 0}, "on_each_pair's_order": {"agree": 208, "disagree": 1, "too_close_to_tell": 1}, "mean_difference": -0.261, "mean_absolute_difference_as_percent_of_the_mean_size": 3.8, "mean_absolute_difference_in_changes_between_members_as_percent_of_their_mean_size": 7.2}, "PBEsol against r²SCAN": {"on_each_member's_sign": {"agree": 18, "disagree": 0}, "on_each_pair's_order": {"agree": 142, "disagree": 11}, "mean_difference": 1.65, "mean_absolute_difference_as_percent_of_the_mean_size": 18.1, "mean_absolute_difference_in_changes_between_members_as_percent_of_their_mean_size": 45.3}}}, {"quantity": "the fall in the conductivity, as a mean over directions, at 300 K with 1e20 defects per cm³, in per cent", "methods_and_checks": ["Each value is from VASP's force constants in that method, our T-matrix for one defect, and phono3py's Boltzmann equation, with our own sum over the three lowest branches. HSE06 and PBEsol take part of their force constants from r²SCAN, so the three aren't independent. Scattering by free carriers is left out, and for dopants that give them the measured added resistivity is typically four times r²SCAN's. For other impurities r²SCAN's is typically off by a factor of 1.6, either way. Both missed our pass mark of 1.5. Defects nearly always lower the conductivity, so the tally of signs says little here."], "members": [{"member": "H", "note": "It's rough in r²SCAN and PBEsol, for a reason that its own record gives. In r²SCAN the guest has moved 1.1 Å off the site of the Si that it replaces, so it isn't a plain substitution, and is more like an interstitial beside a vacancy.", "r²SCAN": 72.6, "PBEsol": 78.7}, {"member": "N", "r²SCAN": 26.4, "HSE06": 26.9, "PBEsol": 24.1}, {"member": "F", "note": "It's rough in r²SCAN and PBEsol, for a reason that its own record gives. In r²SCAN the guest has moved 0.9 Å off the site of the Si that it replaces, so it isn't a plain substitution.", "r²SCAN": 74.4, "PBEsol": 73.8}, {"member": "S", "note": "It's rough in HSE06 and PBEsol, for a reason that its own record gives.", "r²SCAN": 60.8, "HSE06": 60.0, "PBEsol": 48.2}, {"member": "Cl", "note": "It's rough in r²SCAN, for a reason that its own record gives.", "r²SCAN": 65.8}, {"member": "Ca", "note": "It's rough in r²SCAN, for a reason that its own record gives. In r²SCAN the guest has moved 0.9 Å off the site of the Si that it replaces, so it isn't a plain substitution.", "r²SCAN": 72.0}, {"member": "Mn", "r²SCAN": 55.0, "HSE06": 57.4, "PBEsol": 51.1}, {"member": "Co", "r²SCAN": 45.6, "HSE06": 45.8, "PBEsol": 43.5}, {"member": "As", "r²SCAN": 39.8, "HSE06": 39.6, "PBEsol": 36.0}, {"member": "Se", "note": "It's rough in HSE06, for a reason that its own record gives.", "r²SCAN": 57.7, "HSE06": 57.5, "PBEsol": 51.8}, {"member": "Br", "note": "It's rough in every method, for a reason that its own record gives.", "r²SCAN": 62.8, "HSE06": 63.5, "PBEsol": 60.0}, {"member": "Sr", "note": "It's rough in r²SCAN and HSE06, for a reason that its own record gives. In r²SCAN the guest has moved 1.0 Å off the site of the Si that it replaces, so it isn't a plain substitution.", "r²SCAN": 73.5, "HSE06": 74.1}, {"member": "Y", "note": "It's rough in r²SCAN and HSE06, for a reason that its own record gives. In r²SCAN the guest has moved 0.9 Å off the site of the Si that it replaces, so it isn't a plain substitution.", "r²SCAN": 68.3, "HSE06": 68.8}, {"member": "Nb", "note": "In r²SCAN the guest has moved 0.9 Å off the site of the Si that it replaces, so it isn't a plain substitution.", "r²SCAN": 62.2, "HSE06": 62.4, "PBEsol": 59.0}, {"member": "Rh", "r²SCAN": 54.8, "HSE06": 55.2, "PBEsol": 51.9}, {"member": "Ag", "note": "It's rough in r²SCAN, for a reason that its own record gives.", "r²SCAN": 76.5}, {"member": "Sb", "r²SCAN": 55.6, "HSE06": 56.1, "PBEsol": 52.7}, {"member": "Te", "r²SCAN": 63.8, "HSE06": 64.1, "PBEsol": 60.5}, {"member": "I", "note": "It's rough in every method, for a reason that its own record gives.", "r²SCAN": 67.5, "HSE06": 68.4, "PBEsol": 66.1}, {"member": "Ba", "note": "It's rough in r²SCAN and HSE06, for a reason that its own record gives. In r²SCAN the guest has moved 0.9 Å off the site of the Si that it replaces, so it isn't a plain substitution.", "r²SCAN": 78.8, "HSE06": 78.9}, {"member": "Gd", "note": "In r²SCAN the guest has moved 0.9 Å off the site of the Si that it replaces, so it isn't a plain substitution.", "r²SCAN": 74.0, "HSE06": 74.6}, {"member": "Er", "note": "It's rough in r²SCAN and HSE06, for a reason that its own record gives. In r²SCAN the guest has moved 0.8 Å off the site of the Si that it replaces, so it isn't a plain substitution.", "r²SCAN": 73.9, "HSE06": 74.5}, {"member": "Ta", "note": "In r²SCAN the guest has moved 0.8 Å off the site of the Si that it replaces, so it isn't a plain substitution.", "r²SCAN": 73.2, "HSE06": 73.6, "PBEsol": 71.0}, {"member": "Ir", "r²SCAN": 65.9, "HSE06": 66.4, "PBEsol": 63.8}, {"member": "Pt", "note": "It's rough in every method, for a reason that its own record gives.", "r²SCAN": 74.9, "HSE06": 77.4, "PBEsol": 72.8}, {"member": "Au", "note": "It's rough in r²SCAN, for a reason that its own record gives.", "r²SCAN": 82.3}, {"member": "Bi", "r²SCAN": 65.2, "HSE06": 65.9, "PBEsol": 62.5}], "agreement": {"margin": 1.0, "all methods": {"on_each_member's_sign": {"agree": 23, "disagree": 0}, "on_each_pair's_order": {"agree": 217, "disagree": 7, "too_close_to_tell": 19}}, "HSE06 against r²SCAN": {"on_each_member's_sign": {"agree": 21, "disagree": 0}, "on_each_pair's_order": {"agree": 194, "disagree": 0, "too_close_to_tell": 16}, "mean_difference": 0.543, "mean_absolute_difference_as_percent_of_the_mean_size": 1.1, "mean_absolute_difference_in_changes_between_members_as_percent_of_their_mean_size": 5.2}, "PBEsol against r²SCAN": {"on_each_member's_sign": {"agree": 18, "disagree": 0}, "on_each_pair's_order": {"agree": 136, "disagree": 6, "too_close_to_tell": 11}, "mean_difference": -2.82, "mean_absolute_difference_as_percent_of_the_mean_size": 5.8, "mean_absolute_difference_in_changes_between_members_as_percent_of_their_mean_size": 22.2}}}, {"quantity": "the guest's mean stiffness against being moved alone, as a change in per cent from that of the atom that it replaces", "methods_and_checks": ["Each value is from VASP's force constants in that method, our T-matrix for one defect, and phono3py's Boltzmann equation, with our own sum over the three lowest branches. HSE06 and PBEsol take part of their force constants from r²SCAN, so the three aren't independent. Scattering by free carriers is left out, and for dopants that give them the measured added resistivity is typically four times r²SCAN's. For other impurities r²SCAN's is typically off by a factor of 1.6, either way. Both missed our pass mark of 1.5."], "members": [{"member": "H", "note": "It's rough in r²SCAN and PBEsol, for a reason that its own record gives. In r²SCAN the guest has moved 1.1 Å off the site of the Si that it replaces, so it isn't a plain substitution, and is more like an interstitial beside a vacancy.", "r²SCAN": -51.0, "PBEsol": -57.0}, {"member": "N", "r²SCAN": -34.0, "HSE06": -28.0, "PBEsol": -30.0}, {"member": "F", "note": "It's rough in r²SCAN and PBEsol, for a reason that its own record gives. In r²SCAN the guest has moved 0.9 Å off the site of the Si that it replaces, so it isn't a plain substitution.", "r²SCAN": -42.0, "PBEsol": -49.0}, {"member": "S", "note": "It's rough in HSE06 and PBEsol, for a reason that its own record gives.", "r²SCAN": -63.0, "HSE06": -61.0, "PBEsol": -58.0}, {"member": "Cl", "note": "It's rough in r²SCAN, for a reason that its own record gives.", "r²SCAN": -85.0}, {"member": "Ca", "note": "It's rough in r²SCAN, for a reason that its own record gives. In r²SCAN the guest has moved 0.9 Å off the site of the Si that it replaces, so it isn't a plain substitution.", "r²SCAN": -66.0}, {"member": "Mn", "r²SCAN": -36.0, "HSE06": -48.0, "PBEsol": -24.0}, {"member": "Co", "r²SCAN": -4.0, "HSE06": -11.0, "PBEsol": 2.0}, {"member": "As", "r²SCAN": -11.0, "HSE06": -9.0, "PBEsol": -10.0}, {"member": "Se", "note": "It's rough in HSE06, for a reason that its own record gives.", "r²SCAN": -51.0, "HSE06": -49.0, "PBEsol": -48.0}, {"member": "Br", "note": "It's rough in every method, for a reason that its own record gives.", "r²SCAN": -88.0, "HSE06": -87.0, "PBEsol": -86.0}, {"member": "Sr", "note": "It's rough in r²SCAN and HSE06, for a reason that its own record gives. In r²SCAN the guest has moved 1.0 Å off the site of the Si that it replaces, so it isn't a plain substitution.", "r²SCAN": -62.0, "HSE06": -64.0}, {"member": "Y", "note": "It's rough in r²SCAN and HSE06, for a reason that its own record gives. In r²SCAN the guest has moved 0.9 Å off the site of the Si that it replaces, so it isn't a plain substitution.", "r²SCAN": -39.0, "HSE06": -41.0}, {"member": "Nb", "note": "In r²SCAN the guest has moved 0.9 Å off the site of the Si that it replaces, so it isn't a plain substitution.", "r²SCAN": 0.0, "HSE06": -1.0, "PBEsol": 2.0}, {"member": "Rh", "r²SCAN": 3.0, "HSE06": -3.0, "PBEsol": 9.0}, {"member": "Ag", "note": "It's rough in r²SCAN, for a reason that its own record gives.", "r²SCAN": -48.0}, {"member": "Sb", "r²SCAN": -7.0, "HSE06": -6.0, "PBEsol": -8.0}, {"member": "Te", "r²SCAN": -38.0, "HSE06": -36.0, "PBEsol": -37.0}, {"member": "I", "note": "It's rough in every method, for a reason that its own record gives.", "r²SCAN": -74.0, "HSE06": -74.0, "PBEsol": -74.0}, {"member": "Ba", "note": "It's rough in r²SCAN and HSE06, for a reason that its own record gives. In r²SCAN the guest has moved 0.9 Å off the site of the Si that it replaces, so it isn't a plain substitution.", "r²SCAN": -59.0, "HSE06": -60.0}, {"member": "Gd", "note": "In r²SCAN the guest has moved 0.9 Å off the site of the Si that it replaces, so it isn't a plain substitution.", "r²SCAN": -36.0, "HSE06": -38.0}, {"member": "Er", "note": "It's rough in r²SCAN and HSE06, for a reason that its own record gives. In r²SCAN the guest has moved 0.8 Å off the site of the Si that it replaces, so it isn't a plain substitution.", "r²SCAN": -37.0, "HSE06": -39.0}, {"member": "Ta", "note": "In r²SCAN the guest has moved 0.8 Å off the site of the Si that it replaces, so it isn't a plain substitution.", "r²SCAN": 10.0, "HSE06": 9.0, "PBEsol": 11.0}, {"member": "Ir", "r²SCAN": 32.0, "HSE06": 26.0, "PBEsol": 37.0}, {"member": "Pt", "note": "It's rough in every method, for a reason that its own record gives.", "r²SCAN": -2.0, "HSE06": -8.0, "PBEsol": 4.0}, {"member": "Au", "note": "It's rough in r²SCAN, for a reason that its own record gives.", "r²SCAN": -30.0}, {"member": "Bi", "r²SCAN": -11.0, "HSE06": -11.0, "PBEsol": -13.0}], "agreement": {"margin": 2.0, "all methods": {"on_each_member's_sign": {"agree": 19, "disagree": 2, "too_close_to_tell": 2}, "on_each_pair's_order": {"agree": 214, "disagree": 4, "too_close_to_tell": 25}}, "HSE06 against r²SCAN": {"on_each_member's_sign": {"agree": 18, "disagree": 1, "too_close_to_tell": 2}, "on_each_pair's_order": {"agree": 187, "disagree": 2, "too_close_to_tell": 21}, "mean_difference": -1.52, "mean_absolute_difference_as_percent_of_the_mean_size": 9.2, "mean_absolute_difference_in_changes_between_members_as_percent_of_their_mean_size": 12.4}, "PBEsol against r²SCAN": {"on_each_member's_sign": {"agree": 15, "disagree": 0, "too_close_to_tell": 3}, "on_each_pair's_order": {"agree": 142, "disagree": 0, "too_close_to_tell": 11}, "mean_difference": 2.11, "mean_absolute_difference_as_percent_of_the_mean_size": 12.6, "mean_absolute_difference_in_changes_between_members_as_percent_of_their_mean_size": 13.7}}}]}